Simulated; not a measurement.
{"formula": "Sc5Co2Au", "space_group": "I4/mcm", "property": "electric field gradients and quadrupole couplings", "method": {"name": "r²SCAN", "program": "dft", "known_error": "In our tests on 74 crystals, 83 quadrupole couplings of various elements lay typically 10% from the measured ones, and within 25% four times in five, though small ones can be far off."}, "notes": ["Spin–orbit coupling is left out, which can move the gradients at and beside Au. In our tests it moved some heavy elements' by next to nothing, and Bi's in Bi₂Se₃ by over half.", "The remaining notes are on the crystal's structure and ground state.", "r²SCAN puts the magnetic metals Cr, Fe and Co too low in energy beside many of their compounds, so one that has been made can seem unstable, most of all where that element is among its competing phases."], "caution": "Some of these results are doubtful; see the notes after them.", "values": {"sites": null}, "structure": {"cell": {"a": 6.855, "c": 12.868}, "sites": [["Sc", "4c", 0, 0, 0], ["Sc", "16l", 0.1729, 0.6729, 0.1378], ["Co", "8h", 0.3798, 0.8798, 0], ["Au", "4a", 0, 0, 0.25]], "relaxed_in": "r²SCAN", "starting_structure": "a calculated one from the Alexandria database"}, "ground_state": {"method": "r²SCAN", "program": "dft", "energy_above_hull_meV_per_atom": 60, "magnetic_order": "none"}, "notes_on_the_results": {"notes": ["The gradients are for atoms at rest. Vzz is the tensor's principal value of largest size, in 10²¹ V/m², and η its asymmetry. C_Q is the size of eQVzz/h, for ¹⁹⁷Au, which has spin 3/2 and Q = +547 mb (Stone, IAEA, INDC(NDS)-0833, 2021). A site's number counts its element's sites in the structure's order. None is given as a value, since a gradient at Au didn't settle.", "The gradient at Au didn't settle, since its Vzz of about −0.03 changes by 0.14 on a coarser mesh of k-points.", "Vzz at other sites: Sc1 +3.16, Sc2 +1.15, Co −1.91.", "At another element's site that isn't called unsure, a coarser mesh of k-points may change the gradient by up to a quarter, or by 0.04 × 10²¹ V/m² where it is small."]}, "run_times": {"this_property": ["r²SCAN single point with electric field gradients (16 atoms, 800 k-points, 800 eV cutoff): 54 s on 16 vCPUs (AMD EPYC).", "r²SCAN single point with electric field gradients (16 atoms, 288 k-points, 800 eV cutoff): 90 s on 4 vCPUs (AMD EPYC).", "Together these used 20 vCPU-minutes."]}}